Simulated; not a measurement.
{"formula": "Mg8RhAu2", "space_group": "C2/m", "property": "optical response and colour of a metal", "method": {"name": "r²SCAN", "program": "dft", "known_error": "In our tests on 21 metals, its reflectance near 633 nm missed the measured one by 4 percentage points in the median, but by 19 to 28 in copper, TiN and AuAl₂, and in an earlier test by 38 in VN."}, "notes": ["The spectrum is that of independent particles, without local fields or spin–orbit coupling. The free electrons' damping isn't calculated, but taken as 0.1 eV. The transitions between bands are smeared by 0.1 eV, and their lifetimes, which would smooth peaks and dips, are left out.", "A reflectance is a flat surface's at normal incidence, and the colour is that of its mirror reflection in daylight. They and ε are means over polarisations. The film is free-standing and has that mean ε, and the sunlight is AM1.5G. The sphere is far smaller than the wavelength, and a value for a range is a mean over photon energy. The dip is the lowest clear local minimum from 390 to 750 nm, and its place is only rough.", "The lowest plasmon is taken as the first energy at which ε₁ rises through zero with an ε₂ under 2, or under 5 if that zero is sharp. The strongest peak of energy loss can lie far higher. Over 8 eV ε₁ often grazes zero, so the plasmon can be many eV wide, and another zero could have counted. Its energy hasn't been tested against measurement."], "structure": {"cell": {"a": 15.095, "b": 4.563, "c": 6.55, "beta": 112.22}, "sites": [["Mg", "4i", 0.1036, 0, 0.4326], ["Mg", "4i", 0.1624, 0, 0.9305], ["Mg", "4i", 0.317, 0, 0.7454], ["Mg", "4i", 0.4773, 0, 0.214], ["Rh", "2a", 0, 0, 0], ["Au", "4i", 0.3169, 0, 0.3224]], "relaxed_in": "r²SCAN", "starting_structure": "a calculated one from the Alexandria database"}, "values": {"unscreened_plasma_energy_of_free_electrons_eV": 5.73, "least_unscreened_plasma_energy_over_polarisations_eV": 4.84, "polarisation_of_plasmon_and_onset": "in the direction in which the crystal conducts best", "lowest_plasmon_eV": 10.72, "interband_onset_eV": null, "reflectance_percent": {"450 nm": 70, "550 nm": 65, "633 nm": 63, "650 nm": 64}, "permittivity_at_633_nm": {"ε1": -9.0, "ε2": 15}, "dip_in_reflectance": {"wavelength_nm": 610, "reflectance_percent": 63}, "interband_ε2": {"0.5 eV": 94, "0.75 eV": 58, "1 eV": 38, "1.25 eV": 22, "1.5 eV": 14, "2 eV": 15, "3 eV": 7.5, "5 eV": 3.2}, "plasmonic_quality_−ε1/ε2_at_633_nm": 0.58, "colour_CIELAB": {"L*": 85, "a*": -1, "b*": -4, "C*": 4}, "sunlight_absorbed_by_an_opaque_piece_percent": 25, "daylight_through_a_10_nm_film_percent": 24, "width_of_hyperbolic_range_eV": 0.0, "absorption_of_a_small_sphere_in_water_um2_per_um3": {"400 to 700 nm": 17, "700 to 1350 nm": 3.6}, "mean_interband_ε2_from_800_to_2500_nm": 41}, "ground_state": {"method": "r²SCAN", "program": "dft", "energy_above_hull_meV_per_atom": 36, "magnetic_order": "none"}, "notes_on_the_results": {"notes": ["The free electrons' plasma energy is 5.73 eV (6.2 at 9° from c, 6.0 along b and 4.8 nearly perpendicular to the bc plane). The plasmon is given for light polarised in the direction in which the crystal conducts best. With the transitions between bands, the lowest plasmon lies at 10.72 eV, where that polarisation's ε₁ rises through zero and ε₂, with the free electrons' part, is 1.0.", "Up to 8 eV, the mean ε₂ of the transitions between bands has a local peak of 16 at 2.2 eV. For light polarised in the direction in which the crystal conducts best, the ε₂ of the transitions between bands is already over 1 at 0.3 eV, the lowest energy that is looked at, so no onset is given. A clear window, in which it stays under 1 just above the plasmon, is looked for only where the plasmon lies under 5 eV.", "At 633 nm, depending on the polarisation, the reflectance runs from 59 to 67%, a contrast of 8 points.", "The absorption of a small sphere of it in water has no strong, clear peak between 0.5 and 5 eV, but rises to 155 μm² per μm³ by 5 eV. The sphere's plasmon needs ε₁ near −3.5 and a small ε₂."]}, "run_times": {"this_property": ["r²SCAN single point with independent-particle optics (11 atoms, 320 k-points, 80-point k-mesh for the optics, 136 bands, k·p interpolation between the k-points): 34 s on 16 vCPUs (AMD EPYC)."]}}